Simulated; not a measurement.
{"formula": "AlW3O8", "space_group": "P-1", "property": "Bader charges", "method": {"name": "r²SCAN+U (U = 3 eV on W), with Bader's analysis of the density", "program": "our DFT code", "known_error": "In our tests on over 100 crystals, our DFT code's and VASP's mean charges of an element differed by 0.01 e in the median, and by about 0.3 e at most, in perchlorates, where our DFT code's match a calculation with all the electrons."}, "notes": ["Sites are numbered by element in the order of the structure's list, and are given only where an element's atoms differ by 0.05 e or more.", "A Bader charge is not an oxidation state: in a salt it's usually smaller, and in an alloy it also counts how the atoms share the space.", "Our own script averages the atoms' charges, and gives any maximum of the density on a bond between two like atoms of a non-metal or metalloid to those atoms.", "The values leave out spin–orbit coupling.", "The remaining notes are on the crystal's structure and ground state.", "The gap in r²SCAN+U may be too narrow, but a U on Mo or W can also open a gap in a crystal that is really a metal.", "The magnetic orders were compared without spin–orbit coupling, which is strong on W, and can change which is lowest.", "r²SCAN+U can choose the wrong magnetic order, or give one to a crystal that really has none."], "caution": "The crystal's structure or ground state is in some doubt; see the notes after the results.", "values": {"mean_charges_e": {"Al": 2.6, "W": 2.62, "O": -1.31}, "charges_of_unlike_sites_e": {"W1": 2.47, "W2": 2.5, "W3": 2.9, "O1": -1.35, "O2": -1.32, "O3": -1.22, "O4": -1.31, "O5": -1.23, "O6": -1.36, "O7": -1.32, "O8": -1.36}, "mean_basin_volumes_Å3": {"Al": 3.2, "W": 10.4, "O": 11.7}}, "structure": {"cell": {"a": 5.045, "b": 5.528, "c": 9.22, "alpha": 91.32, "beta": 88.79, "gamma": 94.09}, "sites": [["Al", "2i", 0.2584, 0.1575, 0.2521], ["W", "2i", 0.2199, 0.6427, 0.0018], ["W", "2i", 0.2342, 0.6356, 0.4982], ["W", "2i", 0.2681, 0.1343, 0.7516], ["O", "2i", 0.0703, 0.8752, 0.6392], ["O", "2i", 0.0863, 0.8877, 0.135], ["O", "2i", 0.0987, 0.3632, 0.6293], ["O", "2i", 0.1072, 0.3688, 0.1297], ["O", "2i", 0.4091, 0.3628, 0.8894], ["O", "2i", 0.4122, 0.3816, 0.3859], ["O", "2i", 0.4022, 0.8929, 0.3612], ["O", "2i", 0.42, 0.8616, 0.8545]], "relaxed_in": "r²SCAN+U (U = 3 eV on W)", "starting_structure": "a calculated one from the Alexandria database"}, "ground_state": {"method": "r²SCAN+U", "program": "our DFT code", "energy_above_hull_meV_per_atom": 55, "magnetic_order": "antiferromagnetic"}, "notes_on_the_results": {"notes": ["The remaining notes are on the crystal's structure and ground state.", "One compound that might be among its lowest competing phases, W₈O₂₁ (from the Materials Project, space group Pbam, with 116 atoms in its primitive cell), went uncalculated, so the energy above the hull may be too low.", "A U works against bonds between atoms of Mo or W, and favours moments in their place: in our tests with r²SCAN, it removed the pairs of MoO₂'s measured structure, and took the real La₂Mo₂O₇ from 9 to 67 meV per atom above the hull. This crystal has such bonds, so its energy above the hull is probably too high. Here such atoms have moments and lie near enough to bond, so those moments, the structure and any gap may be false."]}, "run_times": {"this_property": ["Our DFT code, r²SCAN+U single point with Bader charges (48 atoms, 80 k-points, spin-polarised): 3.4 min on 16 vCPUs (AMD EPYC)."]}}